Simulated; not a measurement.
{"formula": "SrIrO3", "space_group": "C2/c", "property": "Bader charges", "method": {"name": "r²SCAN, with Bader's analysis of the density", "program": "our DFT code", "known_error": "In our tests on over 100 crystals, our DFT code's and VASP's mean charges of an element differed by 0.01 e in the median, and by about 0.3 e at most, in perchlorates, where our DFT code's match a calculation with all the electrons."}, "notes": ["A Bader charge is not an oxidation state: in a salt it's usually smaller, and in an alloy it also counts how the atoms share the space.", "Our own script averages the atoms' charges, and gives any maximum of the density on a bond between two like atoms of a non-metal or metalloid to those atoms.", "Electrons between the atoms, as in an electride, count as an atom's unless the density has a maximum there.", "The values leave out spin–orbit coupling.", "The remaining notes are on the crystal's structure and ground state.", "A crystal with this formula and space group has been made, but this one began from another, predicted structure, and needn't have the same arrangement of atoms."], "values": {"mean_charges_e": {"Sr": 1.67, "Ir": 1.56, "O": -1.08}, "mean_basin_volumes_Å3": {"Sr": 16.8, "Ir": 12.0, "O": 12.9}}, "structure": {"cell": {"a": 5.728, "b": 9.398, "c": 5.135, "beta": 102.54}, "sites": [["Sr", "4e", 0, 0.3334, 0.25], ["Ir", "4a", 0, 0, 0], ["O", "4e", 0, 0.8354, 0.25], ["O", "8f", 0.2479, 0.078, 0.3118]], "relaxed_in": "r²SCAN", "starting_structure": "a calculated one from the Alexandria database"}, "ground_state": {"method": "r²SCAN", "program": "our DFT code", "energy_above_hull_meV_per_atom": 79, "magnetic_order": "none"}, "notes_on_the_results": {"notes": ["The remaining notes are on the crystal's structure and ground state.", "The crystal lies 79 meV per atom above another structure of this formula, one built by analogy with a form of CaIrO₃, in space group Cmcm."]}, "run_times": {"this_property": ["Our DFT code, r²SCAN single point with Bader charges (10 atoms, 672 k-points): 10 s on 16 vCPUs (AMD EPYC)."]}}